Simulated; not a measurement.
{"formula": "La2PtZn3Ge4", "space_group": "P-4m2", "property": "electric field gradients and quadrupole couplings", "method": {"name": "r²SCAN", "program": "dft", "known_error": "These runs use's own PAW data, which differ from the ground state's."}, "notes": ["The gradients are for atoms at rest. Vzz is the tensor's principal value of largest size. A coupling is the size of eQVzz/h, for the isotope's tabulated quadrupole moment Q (Stone, IAEA, INDC(NDS)-0833, 2021). A site's number counts its element's sites in the structure's order.", "Spin–orbit coupling is left out, which can move the gradients at and beside Pt. In our tests it moved some heavy elements' by next to nothing, and Bi's in Bi₂Se₃ by over half.", "We haven't compared a gradient at Pt with measurement, so the known error doesn't cover it."], "caution": "Some of these results are doubtful; see the notes after them.", "values": {"sites": {"La": {"Vzz_1e21_V_per_m2": -1.68, "asymmetry": 0.19, "isotope": "139La", "quadrupole_coupling_size_MHz": 8.35, "highest_NQR_line_MHz": 1.78}, "Pt": {"Vzz_1e21_V_per_m2": -8.24, "asymmetry": 0.0, "Vzz_axis": "along c"}, "Zn1": {"Vzz_1e21_V_per_m2": -2.51, "asymmetry": 0.0, "isotope": "67Zn", "quadrupole_coupling_size_MHz": 7.41, "highest_NQR_line_MHz": 2.22}, "Zn2": {"Vzz_1e21_V_per_m2": -2.08, "asymmetry": 0.13, "isotope": "67Zn", "quadrupole_coupling_size_MHz": 6.14, "highest_NQR_line_MHz": 1.84}, "Ge1": {"Vzz_1e21_V_per_m2": -12.4, "asymmetry": 0.0, "isotope": "73Ge", "quadrupole_coupling_size_MHz": 58.5, "highest_NQR_line_MHz": 9.76}, "Ge2": {"Vzz_1e21_V_per_m2": -12.4, "asymmetry": 0.0, "isotope": "73Ge", "quadrupole_coupling_size_MHz": 58.9, "highest_NQR_line_MHz": 9.82}, "Ge3": {"Vzz_1e21_V_per_m2": -2.52, "asymmetry": 0.4, "isotope": "73Ge", "quadrupole_coupling_size_MHz": 11.9, "highest_NQR_line_MHz": 1.96}}}, "structure": {"cell": {"a": 4.356, "c": 10.318}, "sites": [["La", "2g", 0, 0.5, 0.2454], ["Pt", "1a", 0, 0, 0], ["Zn", "1b", 0.5, 0.5, 0], ["Zn", "2g", 0, 0.5, 0.6313], ["Ge", "1c", 0.5, 0.5, 0.5], ["Ge", "1d", 0, 0, 0.5], ["Ge", "2g", 0, 0.5, 0.8691]], "relaxed_in": "r²SCAN", "starting_structure": "a calculated one from the Alexandria database"}, "ground_state": {"method": "r²SCAN", "program": "dft", "energy_above_hull_meV_per_atom": 49, "magnetic_order": "none"}, "notes_on_the_results": {"notes": ["By Löwdin's projections in the DFT code, Pt's d orbitals hold 9.06 electrons, and dxy + dx²−y² − (dxz + dyz)/2 − dz² is +0.07, with z along the axis of Vzz. These counts move charge from anions to cations, so they compare only between sites with like neighbours, and to about 0.03 electron. A positive imbalance makes Vzz more positive, but uneven p orbitals, which aren't counted, often outweigh it.", "The gradient at Pt is what is left of large parts that cancel.", "At La, Zn1, Zn2, Ge1, Ge2 and Ge3, a coarser mesh of k-points may change the gradient by up to a quarter, or by 0.04 × 10²¹ V/m² where it is small."]}, "run_times": {"this_property": ["r²SCAN single point with electric field gradients (10 atoms, 2,028 k-points): 76 s on 4 vCPUs (Intel Xeon).", "r²SCAN single point with electric field gradients on a coarser k-mesh as a check (10 atoms, 968 k-points): 77 s on 4 vCPUs (Intel Xeon).", "r²SCAN single point (10 atoms, 432 k-points): 47 s on 4 vCPUs (AMD EPYC).", "Together these used 13 vCPU-minutes."]}}